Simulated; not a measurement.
{"formula": "Au11In9", "space_group": "C2/m", "property": "electric field gradients and quadrupole couplings", "method": {"name": "r²SCAN", "program": "dft", "known_error": "These runs use's own PAW data, which differ from the ground state's."}, "notes": ["The gradients are for atoms at rest. Vzz is the tensor's principal value of largest size. A coupling is the size of eQVzz/h, for the isotope's tabulated quadrupole moment Q (Stone, IAEA, INDC(NDS)-0833, 2021). A site's number counts its element's sites in the structure's order.", "Spin–orbit coupling is left out, which can move the gradients at and beside Au and In. In our tests it moved some heavy elements' by next to nothing, and Bi's in Bi₂Se₃ by over half."], "caution": "Some of these results are doubtful; see the notes after them.", "values": {"sites": {"Au1": {"Vzz_1e21_V_per_m2": -17.7, "asymmetry": 0.81, "Vzz_axis": "towards a neighbouring Au", "isotope": "197Au", "quadrupole_coupling_size_MHz": 234, "highest_NQR_line_MHz": 129}, "Au2": {"Vzz_1e21_V_per_m2": 8.74, "asymmetry": 0.73, "Vzz_axis": "at 65° to its shortest bond (to In)", "isotope": "197Au", "quadrupole_coupling_size_MHz": 116, "highest_NQR_line_MHz": 62.8}, "Au3": {"Vzz_1e21_V_per_m2": -14.4, "asymmetry": 0.4, "Vzz_axis": "towards a neighbouring Au", "isotope": "197Au", "quadrupole_coupling_size_MHz": 190, "highest_NQR_line_MHz": 97.7}, "Au4": {"Vzz_1e21_V_per_m2": -8.53, "asymmetry": 0.49, "Vzz_axis": "at 55° to its shortest bond (to In)", "isotope": "197Au", "quadrupole_coupling_size_MHz": 113, "highest_NQR_line_MHz": 58.6}, "Au5": {"Vzz_1e21_V_per_m2": -7.12, "asymmetry": 0.56, "Vzz_axis": "towards a neighbouring In", "isotope": "197Au", "quadrupole_coupling_size_MHz": 94.2, "highest_NQR_line_MHz": 49.5}, "Au6": {"Vzz_1e21_V_per_m2": 9.07, "asymmetry": 0.04, "Vzz_axis": "at 59° to its shortest bond (to In)", "isotope": "197Au", "quadrupole_coupling_size_MHz": 120, "highest_NQR_line_MHz": 60.0}, "In1": {"Vzz_1e21_V_per_m2": -12.0, "asymmetry": 0.69, "isotope": "115In", "quadrupole_coupling_size_MHz": 223, "highest_NQR_line_MHz": 35.8}, "In2": {"Vzz_1e21_V_per_m2": -9.83, "asymmetry": 0.88, "isotope": "115In", "quadrupole_coupling_size_MHz": 183, "highest_NQR_line_MHz": 28.6}, "In3": {"Vzz_1e21_V_per_m2": -8.07, "asymmetry": 0.5, "isotope": "115In", "quadrupole_coupling_size_MHz": 151, "highest_NQR_line_MHz": 24.6}, "In4": {"Vzz_1e21_V_per_m2": -9.02, "asymmetry": 0.45, "isotope": "115In", "quadrupole_coupling_size_MHz": 168, "highest_NQR_line_MHz": 27.6}, "In5": {"Vzz_1e21_V_per_m2": 11.6, "asymmetry": 0.66, "isotope": "115In", "quadrupole_coupling_size_MHz": 216, "highest_NQR_line_MHz": 34.7}}}, "structure": {"cell": {"a": 13.794, "b": 4.444, "c": 14.34, "beta": 107.18}, "sites": [["Au", "2a", 0, 0, 0], ["Au", "4i", 0.0341, 0, 0.6408], ["Au", "4i", 0.1379, 0, 0.8938], ["Au", "4i", 0.259, 0, 0.7561], ["Au", "4i", 0.3725, 0, 0.6125], ["Au", "4i", 0.4822, 0, 0.8598], ["In", "2d", 0, 0.5, 0.5], ["In", "4i", 0.1138, 0, 0.2507], ["In", "4i", 0.1693, 0, 0.5254], ["In", "4i", 0.3426, 0, 0.9722], ["In", "4i", 0.3665, 0, 0.2409]], "relaxed_in": "r²SCAN", "starting_structure": "a guess, made by putting other elements into another crystal's structure, and relaxing or resizing it with learned potentials"}, "ground_state": {"method": "r²SCAN", "program": "dft", "energy_above_hull_meV_per_atom": 44, "magnetic_order": "none"}, "notes_on_the_results": {"notes": ["By Löwdin's projections in the DFT code, Au1's d orbitals hold 9.72 electrons, and dxy + dx²−y² − (dxz + dyz)/2 − dz² is +0.02, with z along the axis of Vzz; Au3's d orbitals hold 9.67 electrons, and dxy + dx²−y² − (dxz + dyz)/2 − dz² is 0.00, with z along the axis of Vzz; Au6's d orbitals hold 9.68 electrons, and dxy + dx²−y² − (dxz + dyz)/2 − dz² is −0.01, with z along the axis of Vzz. These counts move charge from anions to cations, so they compare only between sites with like neighbours, and to about 0.03 electron. A positive imbalance makes Vzz more positive, but uneven p orbitals, which aren't counted, often outweigh it.", "The gradient at Au1, Au2, Au3, Au4, Au5 and Au6 is less sure than the known error says. Those of linear gold(I) were 11 to 38% too small, and those of square-planar gold(III) up to 1.9 mm/s off, most of all where the measured one is near zero.", "At In1, In2, In3, In4 and In5, a coarser mesh of k-points may change the gradient by up to a quarter, or by 0.04 × 10²¹ V/m² where it is small.", "Where the asymmetry is near 1, Vzz's sign and axis say little."]}, "run_times": {"this_property": ["r²SCAN single point with electric field gradients (20 atoms, 480 k-points): 73 s on 16 vCPUs (Intel Xeon).", "r²SCAN single point with electric field gradients on a coarser k-mesh as a check (20 atoms, 240 k-points): 27 s on 16 vCPUs (Intel Xeon).", "r²SCAN single point (20 atoms, 240 k-points): 80 s on 16 vCPUs (Intel Xeon).", "Together these used 48 vCPU-minutes."]}}